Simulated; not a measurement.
{"film": "amorphous In–Ga–Zn oxide (In:Ga:Zn = 1:3:2)", "defect": "one added H", "method": "Plane-wave PAW DFT in VASP 6.6.1, with the potentials In_d, Ga_d_GW, Zn, O and H, at 450 eV, in a periodic amorphous cell of about 72 metal atoms, made self-consistent at the one k-point (¼, ¼, ¼). Each run begins with a rough one in PBEsol, which in a charged cell gives a BRMIX warning, as it starts from neutral atoms. Every run is a single point at a structure that r²SCAN relaxed in our DFT code, in a cell that a learned potential had quenched. A defect's structure is a minimum from a search about one site. It needn't be the lowest there, nor its charge the stable one. The cell has one defect for about 100 O, and a uniform background cancels any charge. Its O are matched to the perfect film's by the least movement, which also names any vacant site, and a distance from the defect is from the nearest of that site and its H. r²SCAN and LAK are meta-GGAs, and HSE06 is a screened hybrid. A shift is a core electron's binding energy, as XPS sees it, less its element's mean in the perfect cell. An initial-state shift has no hole, and is that of the depth of r²SCAN's 1s level, for the metals too. A shift with the hole comes from the cost in total energy of taking an electron from one atom's O 1s, In 3d, Ga 2p or Zn 2p shell and out of the cell, while the valence electrons relax, without spin, and the atoms and the other core electrons are held. That cost less the 1s level's depth is set against its mean over eight O, or two atoms of that metal, drawn at random from the perfect cell, and the difference is added to the initial-state shift. A defect's cell is aligned with the perfect one on the levels of the half of the atoms that lie furthest from the defect. The atoms described are any hydroxyl's O, the nearest metal to any H on metal and, where electrons are trapped, the nearby metal or pair of metals whose spheres gain most s electrons in r²SCAN. Beside an H, those must also match the metals that hold the electrons in our DFT code. If that leaves no O or no metal, the most changed one is added, which is that within 4 Å whose 1s level the defect moves most, up or down. In, Ga and Zn count as bonded to O within 2.65, 2.35 and 2.5 Å, and to H within 2.45, 2.2 and 2.25, and H to O within 1.3.", "film's_making": "The film is modelled by 8 cubic, periodic and stoichiometric cells of 168 atoms, with no surface and no hydrogen of their own. A learned potential cooled each from a melt, at 10 K/ps from 1,900 to 700 K, at no pressure. r²SCAN relaxed the cells to zero pressure, though a cube keeps a shear stress of about 1 GPa, and aged them: it put a vacancy (neutral, and +2) or a proton at each O, or a hydride beside each metal atom, relaxed, undid that and relaxed again, and kept any form that was over 0.04 eV lower with no O–O or metal–metal bond. A wider search can still find lower ones. A sputtered or ALD film isn't made so, and its structure may differ.", "known_errors": "An initial-state shift can have the wrong sign beside a defect: in our first 450 or so defects, r²SCAN's hole added 0.4 to 1.0 eV at a hydroxyl, and took 0.3 to 1.0 eV from a metal with trapped electrons, 0.2 ± 0.1 from a hydride's metal and 0.1 ± 0.2 from an O beside a vacancy. Beside a charged defect that was alone, with no free carriers, the shifts would be roughly 0.2 eV higher for each positive charge and lower for each negative one, which can be 100% of them, and that isn't added. The few drawn atoms leave the zero of the shifts with a hole unsure by about 0.04 eV, or 8% of a shift of 0.5 eV. In five defects' cells, a cutoff of 600 eV or four k-points moved r²SCAN's shifts by at most 0.01 eV, or 2% of their mean size. Between gases, such shifts were within about 5% of those of PySCF with all electrons, though each metal had only two or three gases. No larger cell was tried, and no second code has repeated a film.", "lab_check": "Against hydroxyls' measured O 1s shifts in eight crystalline hydroxides and oxyhydroxides, r²SCAN's were 14% (0.16 eV) off on average, mostly too small, which passes our bar of 25%. LAK's and HSE06's were 12% off. In amorphous InGaZnO₄, ZnGa₂O₄ and ZnAl₂O₄, seven separations of O 1s from a metal's line, less the same in that metal's own oxide, were 92% (0.23 eV) off in r²SCAN, which misses that bar, though the sources themselves scatter by 0.1 to 0.3 eV. The shifts of metal–metal bonds in GaSe and InSe had the right sign and were 33% too small, but are too few for a test. No shift at a vacancy or a hydride was checked.", "series": "XPS shifts: added H atoms in amorphous In–Ga–Zn oxide (In:Ga:Zn = 1:3:2)", "cell": {"name": "cell 8, site 146", "atoms_with_no_defect": "In12 Ga36 Zn24 O96", "side_Å": 12.84, "film's_density_g/cm³": 5.48}, "charge": "−1", "hydrogen_is": "H on metal", "atoms_within_4_Å_of_the_defect_or_described_below,_by_their_numbers_in_this_cell,_xyz_in_Å": "H 168: 0.00 0.00 0.00; Zn 58: 1.35 1.17 0.31; In 9: -1.49 -0.44 1.19; Zn 54: -0.36 0.20 -1.96; O 81: -1.20 1.78 -1.52; O 138: 2.50 0.02 1.34; O 113: -0.09 -1.06 2.71; O 149: 1.16 -0.78 -2.61; O 140: 1.94 1.60 -1.57; O 111: -1.61 -2.47 0.59; Ga 31: 1.64 -1.38 2.19; O 146: -3.10 -0.05 -0.31; O 130: -1.83 1.30 2.19; O 119: 0.83 2.79 1.19; O 120: 1.58 -2.67 0.86; O 136: -1.36 -1.39 -2.90; Zn 68: -1.11 3.02 1.56; Ga 15: -2.97 1.94 -0.73; Ga 32: 2.73 0.15 -2.48; Zn 48: -3.02 -1.44 -1.71; Ga 40: 0.28 -2.30 -3.15; In 4: 0.00 -3.91 0.43", "about_this_form": ["This form came from a search for H on metal, which usually isn't the lowest at this charge: in r²SCAN a hydroxyl beside a metal–metal bond is often lower.", "The film doesn't go back once this defect is undone, so its changes include a lasting rearrangement."], "atoms": [{"line": "O 1s of atom 81", "is": "the most changed O within 4 Å", "neighbours_(and_how_many_O_each_metal_has)": "Zn at 1.84 Å (3 O), Ga at 1.94 Å (5 O), In at 2.19 Å (6 O)", "from_the_defect_Å": 2.63, "in_the_perfect_film": "Zn at 1.82 Å (3 O), Zn at 1.97 Å (4 O), In at 2.12 Å (5 O)", "moved_from_there_Å": 1.8, "initial-state_shift_in_r²SCAN_eV": -0.77, "of_which_the_change_from_the_perfect_film_eV": -0.53, "shift_with_the_hole_eV": {"r²SCAN": -1.01, "LAK": -1.02, "HSE06": -1.03}}, {"line": "Zn 2p of atom 58", "is": "the nearest metal to an H on metal", "neighbours": "O at 1.91, 1.93 and 2.02 Å; H at 1.82 Å; nearest metal Zn at 3.00 Å", "from_the_defect_Å": 1.82, "in_the_perfect_film": "O at 1.94, 1.94, 1.97 and 2.04 Å; nearest metal Zn at 3.04 Å", "moved_from_there_Å": 0.11, "initial-state_shift_in_r²SCAN_eV": 0.39, "of_which_the_change_from_the_perfect_film_eV": 0.81, "shift_with_the_hole_eV": {"r²SCAN": 0.12, "LAK": 0.05, "HSE06": 0.11}}], "other_atoms_within_4_Å": {"columns": "the atom (and its neighbours), its distance from the defect in Å, its initial-state shift in r²SCAN, and the change in that from the perfect film, in eV", "rows": ["In 9 (4 O and 1 H, was 5 O) 1.96 0.26 0.51", "Zn 54 (3 O and 1 H, was 3 O) 2.00 0.68 -0.09", "O 138 (GaZn2) 2.84 -0.26 0.02", "O 113 (InGa2) 2.91 -0.13 0.04", "O 149 (Ga2Zn) 2.96 0.17 0.08", "O 140 (Ga2Zn) 2.97 0.47 0.31", "O 111 (In2Ga) 3.01 0.13 0.11", "Ga 31 (4 O) 3.06 -0.18 0.07", "O 146 (In2GaZn) 3.12 0.25 0.03", "O 130 (InZn2) 3.13 -0.80 0.18", "O 119 (GaZn2) 3.14 -0.13 0.14", "O 120 (InGaZn) 3.22 -0.17 -0.03", "O 136 (InGaZn2) 3.49 0.18 -0.14", "Zn 68 (4 O) 3.57 -0.37 0.03", "Ga 15 (5 O, was 4 O) 3.62 -0.29 -0.48", "Ga 32 (4 O) 3.69 0.09 0.19", "Zn 48 (4 O) 3.76 0.19 0.05", "Ga 40 (4 O) 3.91 0.25 -0.10", "In 4 (6 O) 3.93 0.24 -0.03"]}, "initial-state_shifts_in_r²SCAN_of_the_cell's_96_O": {"mean_change_from_the_perfect_film_of_the_11_within_4_Å_eV": 0.02, "greatest_eV": {"here": 0.91, "at_the_same_sites_in_the_perfect_film": 1.01}, "number_over_+0.8_eV": {"here": 2, "at_the_same_sites_in_the_perfect_film": 2}}, "rough_addition_to_the_shifts_beside_the_defect_if_it_were_alone,_with_no_background_or_free_carriers,_as_a_point_charge_in_the_film's_calculated_static_permittivity_eV": -0.23, "mean_seconds_for_one_hole_on_16_vCPUs,_with_the_last_two_starting_from_r²SCAN's_orbitals": {"the start in PBEsol": 254, "r²SCAN": 440, "LAK": 380, "HSE06": 2828}, "run_times": ["r²SCAN ground state, with core levels and field gradients, in VASP, 2 runs (168 to 169 atoms): 535 to 898 s each on 16 vCPUs (AMD EPYC, Intel Xeon).", "single points with a core hole in r²SCAN, then LAK, then HSE06, in VASP, 2 runs (169 atoms): 3,090 to 4,715 s each on 16 vCPUs (Intel Xeon).", "LAK ground state, with core levels and field gradients, in VASP (169 atoms): 806 s on 16 vCPUs (AMD EPYC).", "HSE06 ground state, with core levels and field gradients, in VASP (169 atoms): 4,145 s on 16 vCPUs (AMD EPYC)."]}